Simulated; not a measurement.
{"material": "amorphous Al₁O₁.₂₉N₀.₁₄ on monolayer MoTe₂", "family": "amorphous insulators on monolayer channels", "design": {"channel": "MoTe2", "host": "Al", "guest": null, "share": 0.5, "nitrogen": 0.1}, "what": "one periodic stack of amorphous Al₁O₁.₂₉N₀.₁₄ and monolayer MoTe₂, with two interfaces", "formula": "Al71Mo12H8N11O94Te24", "method": "A stack is periodic, with one perfect trigonal prismatic sheet of 12 formula units between the two faces of a film of the insulator. The film was melted and quenched alone by the learned potential PET-MAD, with every mass set to 25 u, and four hydrogens on each face, which extra anions balance (two H₂O in an oxide). Restraints kept it within 21 Å, the anions apart, and each hydrogen on an anion near its face. That potential, with D3's dispersion, laid the sheet on the film and set the stack's height. Then r²SCAN+rVV10 relaxed its atoms for up to about eight steps at Γ, and r²SCAN at one other k-point lined up the sheet and the film's middle by the potentials at their atoms. The insulator's edges are medians over 6 cells of the glass alone, which PET-MAD quenched and r²SCAN relaxed. They are from PBE0 with 1/ε∞ of exact exchange, in one snapshot of PET-MAD's zero-point and 300 K vibrations. The sheet is cut from the 2H crystal, as r²SCAN+rVV10 relaxes that. Its edges are the free sheet's in HSE06, each moved as spin–orbit coupling moves r²SCAN's. The code is our DFT code, but for the crystal, the spin–orbit shifts and the glass's ε∞, which are VASP's.", "check_against_measurements": {"summary": "This method failed its check, against 20 barriers for holes by photoemission on MoS₂ and WS₂ of one or more layers. A change of insulator was 1.31 eV off (root mean square), where 0.5 was allowed and predicting no change gives 1.28. The values were 1.0 eV off, and the worst, one each of TiO₂ and ZnO, 2.5 eV. Three changes of channel on silica were 0.95 eV off, against 0.57. Six conduction edges by internal photoemission were from 0.4 eV too low to 1.4 eV too high. These figures are from before hydrogen was tethered to the anions in the melt. The channel's gap, which the barrier for electrons subtracts, is unchecked, as are the density, the permittivity and the bonds.", "properties": {}}, "caveats": ["The barriers rest on the dipoles of the film's faces, which the potential and the assumed amount of hydrogen set, and the standard errors leave that out. The potential feels no long-range field, and nothing keeps a film unpolarised. So a stack's barriers are for the film's middle, between faces whose own can differ by 2 eV. An insulator that is grown on a sheet may meet it quite differently, and its screening of the sheet's gap isn't included.", "A stack has a gap if r²SCAN gives it over 0.3 eV at its one k-point. The others are averaged in, and the mean is unsound if they are the majority.", "By our own rule, a cell is partly crystallised if its cations' strongest Bragg peak is over half a perfect crystal's. Glassy ones have 0.15 to 0.4 of it, and some lie between.", "The hybrid's gaps of these glasses can miss those of real films by about 2 eV either way. Silica's is 9.9 eV against a measured 8.9 (Afanas'ev and Stesmans, 2000).", "The quick quench leaves defects in some films, such as molecules of water, or silicon with under four anions."], "this_stack": {"electron_barrier_ev": 0.639, "hole_barrier_ev": 4.467, "r2scan_gap_at_one_k_point_ev": 1.508}, "mean_of_all_stacks": {"electron_barrier_ev": 1.384, "hole_barrier_ev": 3.723, "percent_with_a_gap": 100.0}, "partly_crystallised": false, "strongest_bragg_peak_of_the_cations": 0.188, "closest_pair_across_without_hydrogen": {"atoms": "Te–O", "angstrom": 2.98}, "hydrogens_on_no_anion": 0, "quench_ps": 14.1, "structure_from_learned_potential": {"lattice_angstrom": [[12.271, 0.0, 0.0], [-6.135, 10.627, 0.0], [0.0, 0.0, 26.433]], "sites_fractional": [["Mo", 0.1483, 0.6617, 0.0666], ["Te", 0.8153, 0.3282, 0.9985], ["Te", 0.8159, 0.3295, 0.1345], ["Mo", 0.3159, 0.9955, 0.0657], ["Te", 0.9807, 0.6607, 0.9983], ["Te", 0.9825, 0.6636, 0.1344], ["Mo", 0.1494, 0.1623, 0.0647], ["Te", 0.8156, 0.8295, 0.9967], ["Te", 0.8158, 0.8288, 0.1336], ["Mo", 0.3165, 0.4969, 0.0651], ["Te", 0.9818, 0.1622, 0.9972], ["Te", 0.9831, 0.1611, 0.1332], ["Mo", 0.4808, 0.8297, 0.0661], ["Te", 0.148, 0.4933, 0.9987], ["Te", 0.1498, 0.4953, 0.1339], ["Mo", 0.4843, 0.3301, 0.0651], ["Te", 0.1497, 0.9952, 0.9972], ["Te", 0.1485, 0.9943, 0.1325], ["Mo", 0.65, 0.6632, 0.0653], ["Te", 0.3172, 0.3299, 0.9971], ["Te", 0.3181, 0.3312, 0.1319], ["Mo", 0.816, 0.9953, 0.0655], ["Te", 0.4831, 0.6638, 0.9976], ["Te", 0.4825, 0.6638, 0.1326], ["Mo", 0.6486, 0.1629, 0.0668], ["Te", 0.3134, 0.8277, 0.9982], ["Te", 0.3143, 0.829, 0.1346], ["Mo", 0.8153, 0.4957, 0.0663], ["Te", 0.4832, 0.1619, 0.9977], ["Te", 0.4814, 0.163, 0.134], ["Mo", 0.982, 0.8289, 0.0651], ["Te", 0.6505, 0.4965, 0.9974], ["Te", 0.6488, 0.4969, 0.134], ["Mo", 0.9817, 0.3278, 0.0663], ["Te", 0.6481, 0.9965, 0.9991], ["Te", 0.649, 0.9952, 0.1339], ["Al", 0.1777, 0.4049, 0.6236], ["Al", 0.7751, 0.7143, 0.3413], ["O", 0.507, 0.7688, 0.7136], ["Al", 0.6379, 0.8367, 0.6672], ["Al", 0.8239, 0.1833, 0.3445], ["O", 0.9947, 0.5277, 0.3853], ["O", 0.0047, 0.0007, 0.8856], ["O", 0.9872, 0.9496, 0.5756], ["O", 0.9564, 0.4693, 0.7211], ["Al", 0.9255, 0.9795, 0.7835], ["O", 0.8067, 0.8631, 0.8247], ["O", 0.2492, 0.6592, 0.7028], ["Al", 0.3477, 0.769, 0.4543], ["O", 0.1452, 0.6282, 0.8947], ["O", 0.8978, 0.2141, 0.7243], ["O", 0.2719, 0.1305, 0.8459], ["Al", 0.9511, 0.2061, 0.5877], ["Al", 0.4066, 0.3271, 0.44], ["Al", 0.5536, 0.9225, 0.7369], ["Al", 0.2525, 0.8919, 0.529], ["O", 0.2461, 0.1314, 0.6153], ["Al", 0.3023, 0.5965, 0.3529], ["O", 0.3772, 0.3423, 0.3787], ["Al", 0.5542, 0.8447, 0.5623], ["O", 0.047, 0.3863, 0.4706], ["O", 0.5241, 0.2245, 0.2991], ["Al", 0.7531, 0.7053, 0.806], ["O", 0.1726, 0.4462, 0.3796], ["Al", 0.6855, 0.3017, 0.438], ["O", 0.0083, 0.5798, 0.2812], ["Al", 0.1255, 0.9995, 0.8517], ["Al", 0.6487, 0.1117, 0.639], ["Al", 0.5209, 0.6648, 0.2875], ["O", 0.7432, 0.6137, 0.3943], ["O", 0.6255, 0.7517, 0.4427], ["N", 0.1183, 0.808, 0.3508], ["O", 0.2485, 0.344, 0.6597], ["N", 0.6643, 0.0028, 0.6863], ["N", 0.0375, 0.9189, 0.675], ["O", 0.9284, 0.1069, 0.8155], ["O", 0.2356, 0.6666, 0.3188], ["Al", 0.6026, 0.5681, 0.705], ["O", 0.7185, 0.1524, 0.8062], ["Al", 0.9227, 0.3882, 0.5059], ["O", 0.9605, 0.3667, 0.813], ["O", 0.0482, 0.4155, 0.6491], ["N", 0.4969, 0.1312, 0.6462], ["N", 0.4411, 0.7528, 0.5119], ["Al", 0.9648, 0.0108, 0.3747], ["O", 0.7427, 0.0181, 0.8887], ["N", 0.4051, 0.9523, 0.315], ["O", 0.3585, 0.358, 0.7657], ["O", 0.7375, 0.3025, 0.667], ["Al", 0.3885, 0.6592, 0.6696], ["Al", 0.0165, 0.779, 0.7872], ["O", 0.1815, 0.6654, 0.4385], ["Al", 0.5675, 0.777, 0.3815], ["O", 0.0209, 0.9953, 0.3144], ["Al", 0.6222, 0.2296, 0.8024], ["O", 0.1774, 0.2724, 0.3128], ["O", 0.9566, 0.3276, 0.322], ["O", 0.3881, 0.0424, 0.5473], ["O", 0.8639, 0.9675, 0.7248], ["O", 0.5371, 0.4013, 0.6844], ["O", 0.8447, 0.2537, 0.5398], ["O", 0.0673, 0.9725, 0.7833], ["Al", 0.8745, 0.2029, 0.7898], ["O", 0.4104, 0.6164, 0.8169], ["O", 0.5624, 0.8955, 0.8013], ["Al", 0.5909, 0.2828, 0.6817], ["O", 0.7734, 0.3939, 0.3131], ["Al", 0.086, 0.0528, 0.627], ["Al", 0.3704, 0.3702, 0.6966], ["Al", 0.0058, 0.8733, 0.5238], ["Al", 0.8492, 0.0764, 0.68], ["O", 0.411, 0.3537, 0.2656], ["O", 0.0017, 0.1361, 0.6376], ["Al", 0.9274, 0.4582, 0.3254], ["O", 0.7212, 0.0135, 0.4708], ["Al", 0.2506, 0.8142, 0.3062], ["Al", 0.0744, 0.2997, 0.3475], ["O", 0.4136, 0.9301, 0.7359], ["Al", 0.4448, 0.5294, 0.7776], ["O", 0.1052, 0.3251, 0.5647], ["Al", 0.8385, 0.9338, 0.5772], ["O", 0.7592, 0.6017, 0.8492], ["Al", 0.3007, 0.6381, 0.5486], ["O", 0.6905, 0.1081, 0.3021], ["Al", 0.1476, 0.1257, 0.2854], ["O", 0.8502, 0.849, 0.3853], ["Al", 0.7362, 0.8723, 0.4803], ["N", 0.1032, 0.0385, 0.4079], ["O", 0.2861, 0.5707, 0.6117], ["O", 0.5932, 0.1422, 0.4694], ["O", 0.9691, 0.7224, 0.5424], ["O", 0.7542, 0.6089, 0.4879], ["O", 0.793, 0.918, 0.639], ["O", 0.5397, 0.105, 0.8525], ["Al", 0.1344, 0.9641, 0.3548], ["Al", 0.1012, 0.5019, 0.4222], ["O", 0.6039, 0.9412, 0.3816], ["O", 0.5627, 0.6156, 0.2344], ["O", 0.8705, 0.7127, 0.2953], ["Al", 0.3925, 0.0848, 0.3027], ["Al", 0.062, 0.6675, 0.5742], ["O", 0.2146, 0.7229, 0.5433], ["O", 0.2798, 0.751, 0.8085], ["Al", 0.4515, 0.6261, 0.4669], ["N", 0.723, 0.2149, 0.3885], ["Al", 0.8635, 0.9953, 0.8709], ["Al", 0.8678, 0.8368, 0.6947], ["O", 0.2883, 0.5193, 0.5036], ["Al", 0.415, 0.0651, 0.7096], ["Al", 0.8468, 0.7419, 0.4368], ["Al", 0.1655, 0.981, 0.7257], ["Al", 0.3364, 0.0577, 0.6107], ["Al", 0.6614, 0.2425, 0.3214], ["O", 0.1476, 0.8263, 0.7461], ["O", 0.9734, 0.5286, 0.5372], ["O", 0.16, 0.8162, 0.2539], ["O", 0.7031, 0.718, 0.681], ["O", 0.158, 0.9587, 0.4988], ["Al", 0.8898, 0.3234, 0.6804], ["Al", 0.4326, 0.0797, 0.4843], ["O", 0.1859, 0.8917, 0.5882], ["Al", 0.0723, 0.6959, 0.4014], ["O", 0.5532, 0.1956, 0.7411], ["O", 0.2287, 0.2627, 0.4766], ["Al", 0.5506, 0.9532, 0.3167], ["O", 0.4388, 0.544, 0.7027], ["Al", 0.6498, 0.0657, 0.4251], ["Al", 0.4262, 0.7607, 0.8286], ["Al", 0.6378, 0.5246, 0.4429], ["O", 0.519, 0.8025, 0.3019], ["Al", 0.019, 0.7361, 0.2877], ["O", 0.1433, 0.1391, 0.2216], ["Al", 0.3488, 0.379, 0.3205], ["O", 0.8749, 0.0738, 0.5472], ["Al", 0.1432, 0.7164, 0.8455], ["Al", 0.0849, 0.5651, 0.6784], ["Al", 0.6568, 0.4678, 0.8145], ["O", 0.1063, 0.841, 0.8473], ["O", 0.3132, 0.1189, 0.7428], ["O", 0.7515, 0.3979, 0.7951], ["O", 0.5117, 0.7641, 0.6209], ["O", 0.6936, 0.84, 0.5445], ["O", 0.2687, 0.9601, 0.6748], ["O", 0.8189, 0.4193, 0.4701], ["Al", 0.8866, 0.5893, 0.4981], ["O", 0.349, 0.9126, 0.4681], ["Al", 0.3649, 0.2265, 0.7976], ["O", 0.5823, 0.3621, 0.4369], ["O", 0.5266, 0.3103, 0.8199], ["N", 0.4027, 0.6854, 0.4079], ["O", 0.3656, 0.1651, 0.4581], ["O", 0.8317, 0.1864, 0.6322], ["O", 0.6273, 0.7024, 0.339], ["O", 0.9695, 0.703, 0.4456], ["O", 0.8791, 0.8648, 0.4839], ["O", 0.8754, 0.7525, 0.756], ["Al", 0.6225, 0.0121, 0.8513], ["O", 0.6224, 0.0144, 0.5744], ["O", 0.4855, 0.4982, 0.4606], ["Al", 0.2701, 0.7881, 0.7437], ["O", 0.4771, 0.8587, 0.8836], ["O", 0.9368, 0.1422, 0.3677], ["N", 0.0592, 0.6701, 0.6417], ["Al", 0.1717, 0.3587, 0.5016], ["O", 0.2533, 0.0806, 0.3128], ["O", 0.3781, 0.5376, 0.3138], ["Al", 0.7457, 0.0944, 0.53], ["Al", 0.1205, 0.8361, 0.6483], ["Al", 0.1975, 0.1002, 0.4623], ["O", 0.007, 0.6292, 0.8046], ["Al", 0.9152, 0.4739, 0.7838], ["N", 0.612, 0.5691, 0.774], ["H", 0.0983, 0.6032, 0.2822], ["H", 0.5216, 0.5242, 0.2348], ["H", 0.469, 0.3226, 0.2716], ["H", 0.2132, 0.2177, 0.2102], ["H", 0.4639, 0.0898, 0.8694], ["H", 0.002, 0.3873, 0.8455], ["H", 0.4463, 0.8412, 0.9178], ["H", 0.0911, 0.6162, 0.923]]}, "structure_after_r2scan": {"lattice_angstrom": [[12.271, 0.0, 0.0], [-6.135, 10.627, 0.0], [0.0, 0.0, 26.433]], "sites_fractional": [["Mo", 0.1075, 0.6507, 0.0658], ["Te", 0.7747, 0.3135, 0.9977], ["Te", 0.7761, 0.3172, 0.1346], ["Mo", 0.2774, 0.9837, 0.0667], ["Te", 0.9429, 0.6479, 0.9956], ["Te", 0.9416, 0.6502, 0.1338], ["Mo", 0.1082, 0.1489, 0.0649], ["Te", 0.775, 0.817, 0.996], ["Te", 0.7752, 0.8137, 0.1327], ["Mo", 0.2787, 0.4861, 0.0644], ["Te", 0.9423, 0.1482, 0.9969], ["Te", 0.9437, 0.1471, 0.1347], ["Mo", 0.4415, 0.814, 0.066], ["Te", 0.1052, 0.479, 0.9999], ["Te", 0.1093, 0.4826, 0.1329], ["Mo", 0.4429, 0.3147, 0.0646], ["Te", 0.1118, 0.9824, 0.9976], ["Te", 0.1043, 0.9782, 0.1323], ["Mo", 0.6076, 0.65, 0.0643], ["Te", 0.2762, 0.3163, 0.9966], ["Te", 0.2769, 0.3195, 0.1308], ["Mo", 0.7781, 0.9833, 0.0656], ["Te", 0.4423, 0.6509, 0.9958], ["Te", 0.4431, 0.6491, 0.1339], ["Mo", 0.6082, 0.1512, 0.0669], ["Te", 0.276, 0.8178, 0.9988], ["Te", 0.2759, 0.8155, 0.1346], ["Mo", 0.7788, 0.4834, 0.0648], ["Te", 0.4427, 0.1478, 0.9974], ["Te", 0.4417, 0.1506, 0.1351], ["Mo", 0.9402, 0.8122, 0.0635], ["Te", 0.6101, 0.4823, 0.9968], ["Te", 0.6101, 0.4832, 0.1317], ["Mo", 0.9389, 0.3106, 0.0664], ["Te", 0.6094, 0.9848, 0.9999], ["Te", 0.6097, 0.9823, 0.1339], ["Al", 0.174, 0.4038, 0.6263], ["Al", 0.7805, 0.7235, 0.3395], ["O", 0.5098, 0.7671, 0.7147], ["Al", 0.6417, 0.8313, 0.6689], ["Al", 0.8389, 0.1869, 0.3413], ["O", 0.0066, 0.5299, 0.3833], ["O", 0.0036, 0.0007, 0.883], ["O", 0.9956, 0.958, 0.5754], ["O", 0.9716, 0.4785, 0.7261], ["Al", 0.9296, 0.982, 0.7857], ["O", 0.8052, 0.8646, 0.8245], ["O", 0.2543, 0.6628, 0.7029], ["Al", 0.3545, 0.7657, 0.4557], ["O", 0.1687, 0.6309, 0.8908], ["O", 0.8951, 0.2185, 0.7252], ["O", 0.2748, 0.1358, 0.8467], ["Al", 0.9424, 0.2104, 0.5895], ["Al", 0.4338, 0.3292, 0.4329], ["Al", 0.5562, 0.9206, 0.738], ["Al", 0.261, 0.8948, 0.5295], ["O", 0.2517, 0.1366, 0.616], ["Al", 0.3142, 0.5971, 0.3538], ["O", 0.3865, 0.3496, 0.3761], ["Al", 0.5593, 0.8354, 0.5625], ["O", 0.0497, 0.3872, 0.471], ["O", 0.5386, 0.2251, 0.2947], ["Al", 0.7559, 0.7078, 0.8063], ["O", 0.1832, 0.4457, 0.3796], ["Al", 0.7, 0.3027, 0.4339], ["O", 0.0118, 0.5858, 0.2782], ["Al", 0.13, 0.0035, 0.8529], ["Al", 0.6394, 0.0896, 0.6364], ["Al", 0.5343, 0.6792, 0.2825], ["O", 0.7493, 0.6219, 0.3924], ["O", 0.637, 0.7481, 0.4461], ["N", 0.1308, 0.8123, 0.352], ["O", 0.2434, 0.3408, 0.6624], ["N", 0.666, 0.9966, 0.6863], ["N", 0.0445, 0.9266, 0.6751], ["O", 0.9287, 0.1091, 0.8163], ["O", 0.2487, 0.6714, 0.3231], ["Al", 0.6046, 0.5657, 0.7058], ["O", 0.7176, 0.1511, 0.8061], ["Al", 0.9257, 0.3891, 0.5063], ["O", 0.9578, 0.3657, 0.8173], ["O", 0.0465, 0.419, 0.6506], ["N", 0.5093, 0.1342, 0.6458], ["N", 0.4454, 0.7444, 0.5129], ["Al", 0.979, 0.0148, 0.3724], ["O", 0.74, 0.0171, 0.8896], ["N", 0.42, 0.9549, 0.3176], ["O", 0.3591, 0.3598, 0.7667], ["O", 0.7591, 0.3516, 0.6727], ["Al", 0.3915, 0.6574, 0.6711], ["Al", 0.0227, 0.7841, 0.7882], ["O", 0.1895, 0.6629, 0.4392], ["Al", 0.5801, 0.7764, 0.3881], ["O", 0.0429, 0.0025, 0.3133], ["Al", 0.6256, 0.232, 0.8032], ["O", 0.1936, 0.2787, 0.3085], ["O", 0.9722, 0.3325, 0.3196], ["O", 0.3967, 0.049, 0.5465], ["O", 0.8714, 0.9744, 0.7261], ["O", 0.5349, 0.399, 0.6847], ["O", 0.8397, 0.2524, 0.5387], ["O", 0.0729, 0.9766, 0.7837], ["Al", 0.8746, 0.2048, 0.7915], ["O", 0.4099, 0.617, 0.8173], ["O", 0.5608, 0.8955, 0.8026], ["Al", 0.6025, 0.2898, 0.682], ["O", 0.7869, 0.3957, 0.3145], ["Al", 0.091, 0.0618, 0.6278], ["Al", 0.37, 0.3694, 0.6975], ["Al", 0.0155, 0.8796, 0.5244], ["Al", 0.8492, 0.0804, 0.6826], ["O", 0.4367, 0.3654, 0.2657], ["O", 0.9961, 0.1382, 0.6382], ["Al", 0.9429, 0.4631, 0.3229], ["O", 0.7225, 0.0089, 0.4699], ["Al", 0.2641, 0.8167, 0.308], ["Al", 0.0895, 0.3027, 0.3446], ["O", 0.4182, 0.9316, 0.734], ["Al", 0.4468, 0.5309, 0.7786], ["O", 0.0971, 0.3291, 0.5672], ["Al", 0.8456, 0.9386, 0.5794], ["O", 0.7654, 0.6053, 0.8487], ["Al", 0.3033, 0.6332, 0.5498], ["O", 0.7065, 0.1122, 0.2989], ["Al", 0.1744, 0.1309, 0.2854], ["O", 0.8591, 0.8562, 0.3843], ["Al", 0.7473, 0.8737, 0.4815], ["N", 0.1119, 0.0399, 0.4087], ["O", 0.2882, 0.5681, 0.6131], ["O", 0.5988, 0.1413, 0.4655], ["O", 0.9812, 0.7284, 0.5415], ["O", 0.7649, 0.6119, 0.4869], ["O", 0.7979, 0.9143, 0.6408], ["O", 0.5426, 0.1098, 0.8538], ["Al", 0.1524, 0.9703, 0.3574], ["Al", 0.1082, 0.4999, 0.4214], ["O", 0.6143, 0.9364, 0.3776], ["O", 0.5894, 0.6206, 0.2371], ["O", 0.8832, 0.7238, 0.2966], ["Al", 0.407, 0.0855, 0.3013], ["Al", 0.0681, 0.6687, 0.5749], ["O", 0.2218, 0.7235, 0.5445], ["O", 0.283, 0.7566, 0.808], ["Al", 0.4524, 0.6153, 0.4691], ["N", 0.7356, 0.2127, 0.3863], ["Al", 0.8614, 0.9959, 0.8719], ["Al", 0.8735, 0.8435, 0.6952], ["O", 0.2905, 0.5117, 0.5054], ["Al", 0.4231, 0.0701, 0.7099], ["Al", 0.8593, 0.748, 0.4348], ["Al", 0.1716, 0.9874, 0.7266], ["Al", 0.3422, 0.0622, 0.6106], ["Al", 0.6754, 0.243, 0.3175], ["O", 0.151, 0.8298, 0.7447], ["O", 0.9773, 0.5298, 0.5377], ["O", 0.1744, 0.8216, 0.2562], ["O", 0.7069, 0.7177, 0.6834], ["O", 0.1677, 0.962, 0.4993], ["Al", 0.8894, 0.3339, 0.6834], ["Al", 0.4391, 0.0813, 0.4829], ["O", 0.199, 0.8977, 0.5893], ["Al", 0.0838, 0.6966, 0.401], ["O", 0.5608, 0.198, 0.7407], ["O", 0.2018, 0.2426, 0.4843], ["Al", 0.5652, 0.9534, 0.3099], ["O", 0.4402, 0.543, 0.7027], ["Al", 0.6562, 0.0619, 0.4212], ["Al", 0.4244, 0.7605, 0.8307], ["Al", 0.6509, 0.53, 0.4417], ["O", 0.5374, 0.8198, 0.2793], ["Al", 0.0315, 0.7464, 0.2885], ["O", 0.2124, 0.142, 0.2231], ["Al", 0.3649, 0.3898, 0.3171], ["O", 0.872, 0.0756, 0.5496], ["Al", 0.1493, 0.7214, 0.8475], ["Al", 0.0887, 0.5705, 0.6802], ["Al", 0.6616, 0.4702, 0.8155], ["O", 0.1144, 0.8472, 0.8478], ["O", 0.3206, 0.1237, 0.7437], ["O", 0.7564, 0.3998, 0.7971], ["O", 0.5169, 0.759, 0.6218], ["O", 0.7034, 0.8403, 0.5455], ["O", 0.2768, 0.9701, 0.6748], ["O", 0.8277, 0.422, 0.468], ["Al", 0.8974, 0.5943, 0.4971], ["O", 0.3577, 0.9117, 0.4692], ["Al", 0.3687, 0.2311, 0.7988], ["O", 0.5994, 0.3671, 0.4308], ["O", 0.5304, 0.3131, 0.8198], ["N", 0.4132, 0.6832, 0.4101], ["O", 0.3736, 0.1721, 0.4578], ["O", 0.821, 0.1911, 0.6339], ["O", 0.635, 0.7209, 0.3378], ["O", 0.9777, 0.7029, 0.4438], ["O", 0.8899, 0.8675, 0.4834], ["O", 0.8815, 0.759, 0.7571], ["Al", 0.6202, 0.0124, 0.853], ["O", 0.6207, 0.0053, 0.5731], ["O", 0.4947, 0.4926, 0.4602], ["Al", 0.274, 0.7914, 0.7438], ["O", 0.4739, 0.8614, 0.8845], ["O", 0.952, 0.1464, 0.3645], ["N", 0.0647, 0.676, 0.6423], ["Al", 0.1651, 0.3526, 0.5046], ["O", 0.2756, 0.0893, 0.3195], ["O", 0.3932, 0.5478, 0.312], ["Al", 0.7435, 0.0921, 0.5283], ["Al", 0.1283, 0.8428, 0.6492], ["Al", 0.2015, 0.1051, 0.4641], ["O", 0.0124, 0.6352, 0.8073], ["Al", 0.921, 0.4789, 0.7876], ["N", 0.6137, 0.5696, 0.7748], ["H", 0.0954, 0.6074, 0.2668], ["H", 0.5505, 0.5295, 0.2383], ["H", 0.4922, 0.3317, 0.2725], ["H", 0.2856, 0.2229, 0.2162], ["H", 0.4726, 0.1006, 0.8737], ["H", 0.0294, 0.3944, 0.8394], ["H", 0.446, 0.8447, 0.9191], ["H", 0.1221, 0.5939, 0.9212]]}, "definitions": "The barrier for holes is the channel's valence edge less the insulator's, and that for electrons is the insulator's conduction edge less the channel's. By our own rule, the glass's valence edge passes over one filled level for every 20 anions, which in oxides usually puts it 0.2 to 0.7 eV under the highest, and with nitrogen can put it further. Its conduction edge passes over up to as many empty levels that are spread over fewer than ten atoms.", "run_times": ["r²SCAN and HSE06 on the channel in our DFT code, 2 runs (3 to 12 atoms): 17 to 235 s each on 16 vCPUs (AMD EPYC, Intel Xeon).", "melt, quench and vibrations of the glass with PET-MAD, 6 runs (124 atoms): 1,336 to 3,092 s each on 4 vCPUs (AMD EPYC, Intel Xeon).", "r²SCAN relaxation of the glass in our DFT code, 6 runs (124 atoms): 96 to 401 s each on 16 vCPUs (AMD EPYC, Intel Xeon).", "levels of the glass in our DFT code, once with HSE06 and twice with dielectric-dependent PBE0, 6 runs (124 atoms): 102 to 258 s each on 16 vCPUs (AMD EPYC, Intel Xeon).", "melt and quench of the film with PET-MAD, 16 runs (184 atoms): 1,417 to 3,741 s each on 4 vCPUs (AMD EPYC, Intel Xeon).", "relaxation of the sheet on the film with PET-MAD and D3, 16 runs (220 atoms): 373 to 1,086 s each on 4 vCPUs (AMD EPYC, Intel Xeon).", "r²SCAN+rVV10 relaxation of the stack in our DFT code, 16 runs (220 atoms): 95 to 338 s each on 16 vCPUs (AMD EPYC, Intel Xeon)."]}